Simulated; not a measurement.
{"material": "amorphous SiO₂/largely crystalline HfO₂ with an oxide layer of 50% B and 50% Ra", "family": "dipole layers between amorphous silica and largely crystalline hafnia", "design": {"dopant": "Ra", "codopant": "B", "share": 50}, "added_cations_1e14_per_cm2": {"B": 3.63, "Ra": 3.63}, "method": "Learned potentials made this structure. NEP89 quenched the two films, and PET-MAD relaxed them, and then, with every mass set to 25 u, melted the middle of the stack at 5000 K, held it at 3200 K for 4.5 ps, cooled it to 1400 K in 9 ps and then to 100 K, and relaxed it. r²SCAN at 500 eV (PAW, Γ point, dipole correction) then relaxed it for up to 12 steps, towards 0.12 eV/Å. Atoms tagged 0 stayed where the potentials put them, and those tagged 2 moved as one body. The undoped stacks' and crystalline oxides' values were calculated beforehand in the DFT code, with the same PAW files. A threshold shift is the vacuum step of a blank, which is the same stack with a layer of HfO₂, less this stack's.", "check_against_measurements": "This method missed its check: for six elements, differences between mean shifts were 0.32 V off, where 0.25 was allowed and predicting no change gives 0.44. That supports a large change's direction, and not its size. The other quantities are unchecked. No measured shift was compared for B. No measured shift was compared for Ra.", "limits": "There is no silicon channel, gate metal or fixed charge, and the layer was put at the interface by hand. The potentials have no explicit long-range electrostatics. PET-MAD's energies favour large dipoles more than r²SCAN's do, so it probably exaggerates differences between layers. The slab's free faces can set its gap. The melt's height is fixed by an assumed volume for each oxide, which the added thickness mostly repeats.", "note": "This is one small glass. Its step scatters from glass to glass by 0.6 to 1.2 V, depending on the layer, so only the mean of many is a prediction. A state's shares are as the DFT code divides it among the atoms, and another division would give other shares.", "zero_of_the_shifts": "The blank only adds HfO₂ to HfO₂, which should shift nothing, yet its vacuum step lies 0.26 ± 0.05 V from that of the stack with no layer, for an unknown cause. So the zero of these shifts is unsure by about that much, and those from the blank were mostly more negative than the measured ones.", "threshold_shift_of_all_cells_V": {"mean": -0.933, "standard_error": 0.08, "cells": 128, "mean_from_the_stack_with_no_layer": -0.669}, "r2SCAN": {"vacuum_step_hafnia_less_silica_eV": -0.372, "slab_gap_eV": 3.087, "highest_filled_state_shares": {"Si": 0.0, "O": 0.92, "Hf": 0.0, "B": 0.03, "Ra": 0.05}, "lowest_empty_state_shares": {"Si": 0.05, "O": 0.57, "Hf": 0.3, "B": 0.03, "Ra": 0.06}, "threshold_shift_V": -2.029, "largest_force_left_eV_per_angstrom": 0.05, "dopants": {"B": {"effective_coordination_number": 2.91, "oxygen_bond_angstrom": 1.374, "share_of_its_oxygens_on_Si": 0.33, "share_of_its_oxygens_on_Hf": 0.42}, "Ra": {"effective_coordination_number": 5.64, "oxygen_bond_angstrom": 2.798, "share_of_its_oxygens_on_Si": 0.41, "share_of_its_oxygens_on_Hf": 0.64}}, "Si_O_Si_bridges": 43, "oxygens_on_one_Si": 10, "O_O_bonds": 0}, "structure_from_the_learned_potentials": {"cell_angstrom": [10.5, 10.5, 29.0], "elements": "Si O O O O O Si Si Si O O Si O O O O Si O Si O O Si Si O O O Si O O Si O O Si Si O Si O Si O O Si Si Si O O O O O Si O O O O O O O O O Si O O O Si O Si O Si O O O Si O Hf Hf Hf O O O O O O O O O O O O Hf Hf Hf O O Hf Hf Hf O Hf Hf O Hf Hf O O O O O Hf O O O Hf Hf O Hf O O O Hf O Hf O O O O O O O O Hf O O O O O O Hf Hf Hf O Hf O O O O B B O B O O Ra O Ra O O O O Ra B Ra O O", "tags": "111000101110100101011000000101000111100011001001010100101011011010010101222211222112211111121122212121211122111121112212211112222212212122211122111111111111111111", "positions_angstrom": [[9.763, 6.286, 11.064], [9.073, 5.544, 9.768], [2.366, 0.612, 11.545], [1.648, 9.165, 5.499], [3.771, 7.743, 5.121], [7.476, 1.032, 5.762], [9.229, 3.786, 11.909], [8.667, 5.42, 8.175], [7.51, 5.051, 16.442], [2.901, 5.708, 16.264], [3.371, 6.68, 12.212], [5.131, 8.196, 5.908], [9.196, 0.727, 14.875], [7.151, 5.95, 8.055], [3.136, 3.356, 7.064], [4.218, 4.997, 13.978], [9.757, 3.975, 6.153], [7.596, 4.809, 18.08], [4.71, 3.02, 7.036], [0.109, 3.5, 11.03], [1.955, 4.257, 9.275], [0.182, 9.459, 6.115], [2.316, 7.725, 5.817], [6.136, 0.165, 7.784], [9.752, 8.157, 5.778], [8.655, 4.036, 7.341], [6.038, 0.501, 6.225], [10.446, 0.143, 12.625], [9.465, 2.635, 5.348], [1.417, 4.481, 10.769], [4.958, 1.707, 6.098], [1.26, 6.576, 5.398], [10.224, 6.617, 5.963], [0.949, 10.276, 11.387], [4.049, 2.022, 18.094], [3.89, 0.095, 11.275], [9.325, 7.754, 11.447], [5.891, 5.716, 7.066], [1.317, 1.88, 8.366], [0.708, 3.971, 6.87], [5.572, 1.178, 9.017], [3.93, 5.142, 12.394], [0.189, 0.71, 8.525], [9.818, 6.382, 7.534], [7.751, 0.71, 12.605], [0.458, 9.828, 7.691], [9.933, 0.17, 5.399], [4.282, 0.457, 9.741], [9.016, 1.282, 6.116], [9.44, 5.317, 12.401], [6.062, 6.858, 5.892], [0.133, 0.271, 10.078], [9.345, 1.273, 7.736], [4.539, 5.926, 7.958], [1.446, 8.696, 11.35], [2.402, 7.455, 7.428], [6.632, 1.333, 10.259], [9.585, 5.311, 5.225], [9.212, 1.005, 13.312], [2.681, 4.243, 11.806], [4.741, 8.423, 7.479], [3.924, 9.033, 11.679], [6.449, 1.328, 11.878], [5.104, 2.772, 8.581], [2.875, 7.883, 11.222], [5.697, 9.625, 5.402], [1.774, 3.389, 7.935], [0.894, 6.029, 10.893], [5.662, 4.224, 6.467], [5.43, 4.902, 11.684], [3.788, 7.325, 8.234], [3.344, 7.476, 9.755], [4.376, 4.506, 23.439], [7.876, 9.759, 23.457], [6.125, 1.842, 22.342], [7.876, 0.727, 22.065], [0.848, 4.832, 18.076], [8.232, 2.25, 18.098], [6.127, 8.464, 23.826], [4.376, 3.253, 21.854], [7.879, 8.508, 21.872], [6.302, 7.527, 20.157], [0.77, 7.328, 18.033], [6.123, 5.654, 23.872], [6.122, 0.408, 23.878], [0.597, 10.135, 18.087], [6.115, 2.16, 20.134], [2.58, 5.99, 18.517], [2.246, 0.887, 18.523], [3.762, 8.947, 17.118], [7.95, 7.277, 18.205], [4.376, 0.726, 22.057], [6.039, 6.287, 18.644], [0.792, 3.504, 19.756], [4.375, 9.76, 23.454], [0.875, 0.727, 22.058], [0.875, 4.508, 23.444], [7.765, 3.376, 19.715], [4.378, 8.506, 21.87], [4.71, 4.645, 15.9], [7.874, 4.506, 23.443], [4.266, 7.279, 18.101], [2.625, 0.41, 23.875], [6.031, 2.779, 12.51], [4.096, 2.707, 15.8], [2.664, 4.473, 19.835], [2.627, 7.096, 22.351], [9.622, 3.214, 23.818], [9.599, 2.117, 20.268], [4.496, 4.713, 17.998], [4.485, 3.384, 19.744], [9.619, 6.041, 18.429], [9.628, 8.466, 23.828], [8.035, 8.624, 19.751], [0.687, 2.175, 18.2], [7.69, 3.864, 11.326], [7.876, 5.982, 22.059], [9.625, 1.845, 22.346], [6.224, 6.124, 16.358], [9.627, 7.097, 22.352], [2.627, 5.655, 23.872], [7.929, 10.06, 18.336], [9.72, 9.819, 20.178], [9.688, 7.307, 20.103], [2.852, 9.547, 18.947], [2.627, 3.215, 23.81], [0.871, 3.254, 21.86], [9.626, 0.41, 23.879], [2.626, 1.843, 22.341], [7.875, 3.254, 21.857], [2.302, 7.143, 20.133], [9.625, 5.655, 23.872], [0.877, 5.979, 22.058], [2.692, 8.025, 15.701], [0.876, 8.505, 21.87], [9.508, 0.762, 18.75], [0.875, 9.761, 23.453], [6.126, 7.097, 22.35], [6.124, 3.212, 23.811], [0.921, 8.613, 19.664], [6.042, 4.722, 19.991], [9.525, 4.612, 19.837], [4.377, 5.979, 22.054], [2.626, 8.467, 23.824], [3.774, 1.813, 16.75], [6.392, 3.912, 11.833], [9.38, 2.658, 13.086], [2.227, 6.72, 15.525], [9.04, 5.526, 16.205], [5.082, 0.546, 12.291], [5.7, 8.099, 13.83], [8.415, 8.267, 13.641], [6.887, 1.088, 16.184], [6.733, 3.846, 15.683], [6.977, 8.209, 11.757], [1.148, 6.418, 14.818], [5.367, 9.438, 16.266], [0.537, 3.93, 15.433], [8.186, 8.108, 12.287], [10.135, 8.574, 15.399], [2.522, 1.972, 20.19], [3.04, 0.648, 16.568]]}, "structure_after_r2SCAN": {"cell_angstrom": [10.5, 10.5, 29.0], "elements": "Si O O O O O Si Si Si O O Si O O O O Si O Si O O Si Si O O O Si O O Si O O Si Si O Si O Si O O Si Si Si O O O O O Si O O O O O O O O O Si O O O Si O Si O Si O O O Si O Hf Hf Hf O O O O O O O O O O O O Hf Hf Hf O O Hf Hf Hf O Hf Hf O Hf Hf O O O O O Hf O O O Hf Hf O Hf O O O Hf O Hf O O O O O O O O Hf O O O O O O Hf Hf Hf O Hf O O O O B B O B O O Ra O Ra O O O O Ra B Ra O O", "tags": "111000101110100101011000000101000111100011001001010100101011011010010101222211222112211111121122212121211122111121112212211112222212212122211122111111111111111111", "positions_angstrom": [[9.733, 6.327, 11.036], [9.072, 5.548, 9.744], [2.36, 0.632, 11.539], [1.648, 9.165, 5.499], [3.771, 7.743, 5.121], [7.476, 1.032, 5.762], [9.179, 3.819, 11.795], [8.667, 5.42, 8.175], [7.377, 4.96, 16.188], [2.776, 5.598, 15.987], [3.348, 6.668, 12.115], [5.131, 8.196, 5.908], [9.235, 0.839, 14.84], [7.151, 5.95, 8.055], [3.136, 3.356, 7.064], [4.264, 4.979, 13.77], [9.757, 3.975, 6.153], [7.438, 4.756, 17.827], [4.71, 3.02, 7.036], [0.071, 3.54, 10.926], [1.936, 4.325, 9.215], [0.182, 9.459, 6.115], [2.316, 7.725, 5.817], [6.136, 0.165, 7.784], [9.752, 8.157, 5.778], [8.655, 4.036, 7.341], [6.038, 0.501, 6.225], [10.436, 0.19, 12.606], [9.465, 2.635, 5.348], [1.376, 4.522, 10.706], [4.958, 1.707, 6.098], [1.26, 6.576, 5.398], [10.224, 6.617, 5.963], [0.943, 10.303, 11.386], [3.91, 1.936, 17.805], [3.885, 0.109, 11.274], [9.29, 7.805, 11.336], [5.891, 5.716, 7.066], [1.317, 1.88, 8.366], [0.708, 3.971, 6.87], [5.569, 1.171, 9.015], [3.918, 5.133, 12.221], [0.189, 0.71, 8.525], [9.818, 6.382, 7.534], [7.728, 0.754, 12.608], [0.458, 9.828, 7.691], [9.933, 0.17, 5.399], [4.27, 0.473, 9.734], [9.016, 1.282, 6.116], [9.37, 5.336, 12.33], [6.062, 6.858, 5.892], [0.13, 0.28, 10.069], [9.345, 1.273, 7.736], [4.539, 5.926, 7.958], [1.428, 8.723, 11.353], [2.402, 7.455, 7.428], [6.652, 1.304, 10.224], [9.585, 5.311, 5.225], [9.2, 1.062, 13.279], [2.654, 4.229, 11.693], [4.741, 8.423, 7.479], [3.908, 9.048, 11.664], [6.441, 1.333, 11.839], [5.104, 2.772, 8.581], [2.853, 7.912, 11.202], [5.697, 9.625, 5.402], [1.774, 3.389, 7.935], [0.863, 6.066, 10.862], [5.662, 4.224, 6.467], [5.386, 4.9, 11.448], [3.788, 7.325, 8.234], [3.324, 7.527, 9.729], [4.2, 4.468, 23.136], [7.7, 9.72, 23.154], [5.95, 1.804, 22.039], [7.7, 0.688, 21.762], [0.689, 4.778, 17.805], [8.063, 2.207, 17.829], [5.952, 8.426, 23.523], [4.201, 3.215, 21.551], [7.704, 8.47, 21.568], [6.137, 7.487, 19.861], [0.608, 7.275, 17.727], [5.948, 5.615, 23.568], [5.947, 0.369, 23.575], [0.43, 10.071, 17.78], [5.946, 2.113, 19.848], [2.416, 5.925, 18.236], [2.089, 0.814, 18.232], [3.606, 8.863, 16.861], [7.788, 7.231, 17.907], [4.2, 0.688, 21.754], [5.888, 6.231, 18.367], [0.631, 3.445, 19.45], [4.2, 9.722, 23.151], [0.7, 0.689, 21.754], [0.7, 4.469, 23.141], [7.607, 3.326, 19.423], [4.202, 8.468, 21.567], [4.595, 4.527, 15.682], [7.699, 4.468, 23.139], [4.106, 7.195, 17.836], [2.45, 0.372, 23.572], [5.997, 2.818, 12.358], [3.932, 2.606, 15.507], [2.503, 4.418, 19.552], [2.452, 7.058, 22.048], [9.447, 3.176, 23.514], [9.445, 2.064, 19.967], [4.348, 4.629, 17.737], [4.326, 3.324, 19.452], [9.458, 5.98, 18.13], [9.453, 8.428, 23.524], [7.864, 8.58, 19.439], [0.55, 2.118, 17.888], [7.659, 3.877, 11.168], [7.701, 5.943, 21.756], [9.449, 1.806, 22.043], [6.099, 6.037, 16.085], [9.452, 7.059, 22.049], [2.452, 5.617, 23.569], [7.763, 10.018, 18.042], [9.556, 9.78, 19.874], [9.517, 7.262, 19.8], [2.665, 9.477, 18.679], [2.451, 3.176, 23.506], [0.696, 3.216, 21.557], [9.451, 0.371, 23.576], [2.45, 1.805, 22.037], [7.7, 3.216, 21.554], [2.122, 7.086, 19.836], [9.45, 5.616, 23.569], [0.702, 5.941, 21.755], [2.622, 7.914, 15.401], [0.701, 8.467, 21.567], [9.342, 0.712, 18.443], [0.7, 9.723, 23.15], [5.951, 7.059, 22.047], [5.949, 3.174, 23.508], [0.749, 8.557, 19.359], [5.875, 4.676, 19.72], [9.365, 4.564, 19.545], [4.202, 5.941, 21.75], [2.45, 8.429, 23.521], [3.626, 1.715, 16.465], [6.353, 3.925, 11.648], [9.351, 2.696, 12.968], [2.138, 6.606, 15.218], [8.9, 5.44, 15.953], [5.074, 0.572, 12.272], [5.654, 7.947, 13.704], [8.306, 8.349, 13.472], [6.728, 0.999, 15.926], [6.608, 3.733, 15.466], [6.932, 8.316, 11.53], [1.07, 6.321, 14.498], [5.225, 9.327, 16.063], [0.45, 3.811, 15.252], [8.104, 8.199, 12.122], [10.159, 8.552, 15.19], [2.353, 1.917, 19.888], [2.901, 0.538, 16.294]]}, "run_times": ["melt and quench of 2 cells with the learned potential PET-MAD, 64 runs (162 atoms): 3,363 to 5,382 s each on 4 vCPUs (AMD EPYC).", "r²SCAN relaxation, 128 runs (162 atoms): 277 to 1,927 s each on 16 vCPUs (AMD EPYC, Intel Xeon).", "HSE06 single point, 4 runs (162 atoms): 402 to 919 s each on 16 vCPUs (AMD EPYC, Intel Xeon)."]}